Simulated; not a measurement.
{"formula": "Ru3Pt2", "space_group": "C2/m", "property": "orbital make-up of the electronic states", "method": {"name": "r²SCAN, with Löwdin's projections of the states", "program": "our DFT code", "known_error": "In our tests on 61 crystals, our DFT code and VASP agreed within 0.05 eV on a centre and 1 point on a share nine times in ten, but another choice of orbitals often changes a share by 10 to 60% of itself, and typically moves a centre by 0.1 eV, or by 0.3 for an early metal's d and 0.7 for a metal's p."}, "notes": ["Our DFT code projects the states on free atoms' orbitals, made orthogonal by Löwdin's method, and our own script averages over energy, so counts and shares are approximate.", "A shell's centre is the mean energy of the middle 80% of its filled states, over all its element's atoms, and its marks are the means around their 10% and 90% points. Its count includes its share of the bonds, so a formally empty shell has one too.", "Energies are from the Fermi level, and states are counted down to −12 eV. A shell may have gaps between its marks, so its centre is a mean and needn't be a level. Weight in a distant band can pull a mark far out, and the centre too.", "Densities of states are of both spins, and are converged to about 5%, except beside narrow peaks and in dips. Those at the Fermi level are averaged over about 0.1 eV, so beside a steep edge they take in its tail.", "The rest of the states lies in shells that aren't named, such as most elements' outer s, or in no orbital, as between the atoms. Most metals' empty p shells aren't projected on, so their neighbours' counts and shares take in part of that weight.", "These states are calculated without spin–orbit coupling, which would split Pt 5d."], "structure": {"cell": {"a": 8.597, "b": 3.828, "c": 6.077, "beta": 134.83}, "sites": [["Ru", "2a", 0, 0, 0], ["Ru", "4i", 0.3898, 0, 0.5893], ["Pt", "4i", 0.2046, 0, 0.8025]], "relaxed_in": "r²SCAN", "starting_structure": "a calculated one from the Alexandria database"}, "values": {"filled_shells": {"Ru 4d": {"electrons_per_atom": 7.2, "centre_eV": -3.05, "lower_mark_eV": -6.1, "upper_mark_eV": -0.6}, "Pt 5d": {"electrons_per_atom": 8.8, "centre_eV": -4.28, "lower_mark_eV": -6.4, "upper_mark_eV": -1.4}}, "states_at_the_fermi_level_per_eV_per_atom": 1.07, "mean_states_per_eV_per_atom_in_ranges_from_the_fermi_level": {"−1.5 to 0 eV": 1.01, "−0.3 to 0 eV": 1.04, "0 to 0.3 eV": 1.14, "0 to 1.5 eV": 1.16}, "shares_at_the_fermi_level_percent": {"Ru 4d": 70, "Pt 5d": 24, "the rest": 6}, "states_at_the_fermi_level_per_eV_per_atom_of_its_element": {"Ru 4d": 1.25, "Pt 5d": 0.64}}, "ground_state": {"method": "r²SCAN", "program": "our DFT code", "energy_above_hull_meV_per_atom": 63, "magnetic_order": "none"}, "notes_on_the_results": {"notes": ["Within 1.5 eV of the Fermi level the density of states, per eV and atom and averaged over about 0.1 eV, is highest (1.39) at +1.10 eV. Within 1.5 eV of the Fermi level it is lowest (0.62) at the upper end of that range."]}, "run_times": {"this_property": ["Our DFT code, r²SCAN single point with density of states (5 atoms, 11×11×11 k-mesh, 20×20×20 k-mesh for the density of states): 38 s on 16 vCPUs (AMD EPYC)."]}}